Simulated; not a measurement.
{"formula": "NaCuZrS3", "space_group": "Cmcm", "property": "point defect", "of": {"defect": "Al on Zr's site"}, "method": {"name": "r²SCAN supercell at one k-point, searched from several starting structures in PBEsol, corrected for its size, and set against HSE06's band edges", "program": "VASP 6.6.1, with our DFT code for the band edges and the permittivity, and pydefect 0.10.1 for the correction", "known_error": "Twenty-four acceptors' levels were 0.26 eV from measured ones on average, and mostly too deep; formation energies were 0.5 eV off for Schottky and Frenkel pairs, nearly all in halides, and a like calculation of neutral oxygen vacancies was 0.8 eV off."}, "notes": ["Charges from +1 to −1 were calculated, in a supercell of 60 atoms whose images lie 9.8 Å apart. There, at one mean-value k-point, away from Γ, VASP relaxed nine defect structures with PBEsol, and then, with r²SCAN, the best at each charge that the defect held. A relaxation stops, often at its first step in the second functional, once it is predicted to gain under 4 meV more in the first or 8 meV in the second, and that gain is counted. One that runs out of steps may have up to 50 meV left. The size correction (after Kumagai and Oba) uses a static permittivity of 10 to 69 by axis.", "Only the nearest neighbours are listed, so longer bonds may be left out.", "The remaining notes are on the crystal's structure and ground state.", "r²SCAN puts Cu's and Ag's filled d levels too high, so such a compound's gap is typically 0.6 to 1.1 eV too narrow, and can close."], "values": {"host_band_gap_eV": 1.4, "stable_charges": [0, -1], "transition_levels": [{"charges": "0/-1", "above_valence_band_eV": 0.01, "below_conduction_band_eV": 1.4, "kind": "shallow acceptor"}], "formation_energy_with_fermi_level_at_valence_band_top_eV": {"+1": 1.89, "0": 1.69, "-1": 1.7}, "formation_energy_with_fermi_level_in_mid_gap_eV": 1.0, "growth_for_these_energies": {"favours_the_defect": "most", "chemical_potentials_from_elements_at_0_K_eV": {"Al": -2.75, "Zr": -4.89}, "in_equilibrium_with": ["solid Cu₃AlS₄ from our own calculations", "solid CuAlS₂ from the Materials Project", "solid Na₂ZrS₃ from the Materials Project"]}}, "structure": {"cell": {"a": 3.704, "b": 12.969, "c": 9.782}, "sites": [["Na", "4c", 0, 0.2501, 0.25], ["Cu", "4c", 0, 0.5302, 0.25], ["Zr", "4a", 0, 0, 0], ["S", "4c", 0, 0.9229, 0.25], ["S", "8f", 0, 0.3693, 0.5604]], "relaxed_in": "r²SCAN", "starting_structure": "a calculated one from the Materials Project"}, "ground_state": {"method": "r²SCAN", "program": "our DFT code", "energy_above_hull_meV_per_atom": 0, "magnetic_order": "none"}, "notes_on_the_results": {"notes": ["Aligned by the mean electrostatic potential, HSE06's valence-band top lies 0.52 eV below r²SCAN's, and its conduction-band bottom 0.09 eV above r²SCAN's, whose gap is 0.79 eV with the supercell's settings. Unless it is said below, a deep level stays put while those edges move, so its depth changes by that edge's shift.", "The level (0/−1) is shallow: no deeper state of its hole was found by a search that began in PBEsol, and a hydrogen-like model with a calculated band mass of 0.61 free-electron masses binds it by under 0.01 eV. No positive state was found to be stable in the gap (though the crossing (+1/−1) lies only 0.09 eV inside the valence band).", "At a charge of −1, it has 6 S at 2.45 to 2.60 Å and 4 Cu at 3.19 Å, where Zr had 6 S at 2.58 to 2.64 Å and 4 Cu at 3.09 Å.", "At a charge of +1 it or the atoms near it can rearrange, but the best such structure that was found misses being stable by 0.20 eV where it comes nearest: it has 5 S at 2.24 to 2.48 Å and 3 Cu at 2.69 to 3.21 Å, where Zr had 6 S at 2.58 to 2.64 Å and 4 Cu at 3.09 Å (of which 1 Cu is now 3.79 Å away and 1 S is now 3.30 Å away), and lies 0.7 Å off the site, and 2 S atoms have moved 0.7 Å towards the defect's site, and two S have formed a bond of 2.21 Å."]}, "run_times": {"this_property": ["Our DFT code, r²SCAN single point (12 atoms, 48 k-points): 5 s on 4 vCPUs (AMD EPYC).", "Our DFT code, HSE06 single point with band energies (12 atoms, 96 k-points, bands at 1 k-point): 95 s on 16 vCPUs (AMD EPYC).", "Our DFT code, r²SCAN single point with band energies (12 atoms, 96 k-points, bands at 4 k-points): 12 s on 4 vCPUs (AMD EPYC).", "Our DFT code, r²SCAN DFPT Γ-point phonons, permittivity and Born charges with their ground state (12 atoms, 120 k-points, 675-point k-mesh for the density and further k-points of its own for the field's response): 2.2 min on 16 vCPUs (AMD EPYC).", "pydefect, finite-size charge corrections, 11 runs: 2 to 5 s each on 4 vCPUs (AMD EPYC), summing to 36 s.", "Its runs, timed or not, include those on the perfect crystal, and any on an element, but not those behind its hull of competing phases."]}}